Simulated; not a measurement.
{"formula": "Cs3Na2LaBr9", "space_group": "P-3m1", "property": "band gap", "method": {"name": "HSE06, without phonons or spin–orbit coupling", "program": "dft", "known_error": "In our tests HSE06 and r²SCAN disagreed on which magnets are half-metals, as on Co₂MnSi and Co₂FeSi, and we have no test of one spin's gap against measurement."}, "notes": ["HSE06 exaggerates a metal's splitting of the spins, and can make a half-metal of one that really has no such gap, or no moments.", "The calculation keeps the crystal's symmetry, so it could miss a gap that needs orbitals or charges to order, or atoms to pair.", "The remaining notes are on the crystal's structure and ground state.", "Without a U, r²SCAN+rVV10 can turn an insulating oxide or halide with moments into a metal.", "r²SCAN+rVV10 can give a metal moments that are too large, or that the real one lacks, and can choose the wrong order."], "caution": "The crystal's structure or ground state is in some doubt; see the notes after the results.", "structure": {"cell": {"a": 7.939, "c": 10.112}, "sites": [["Cs", "1a", 0, 0, 0], ["Cs", "2d", "1/3", "2/3", 0.3241], ["Na", "2d", "1/3", "2/3", 0.8372], ["La", "1b", 0, 0, 0.5], ["Br", "3e", 0.5, 0, 0], ["Br", "6i", 0.17, 0.83, 0.6683]], "relaxed_in": "r²SCAN+rVV10", "starting_structure": "a calculated one from the Alexandria database"}, "values": {"band_gap_eV": 0.0, "gap_of_one_spin_eV": 5.62, "sizes_of_the_largest_moments_within_atomic_spheres_μB": {"Br": 0.27}}, "ground_state": {"method": "r²SCAN+rVV10", "program": "dft", "energy_above_hull_meV_per_atom": 86, "band_gap_eV": 0.0, "magnetic_order": "ferromagnetic", "kind_of_order_is_decided_in_this_method": false}, "notes_on_the_results": {"notes": ["It is a half-metal in HSE06: the majority spin has a gap of 5.62 eV, with the Fermi level about 0.3 eV above the gap's lower edge.", "In r²SCAN+rVV10 it is a half-metal too.", "The remaining notes are on the crystal's structure and ground state.", "The magnetic order is undecided, since the lowest states are too close to rank with confidence.", "The ground state's Fermi level lies about 0.1 eV below a gap of about 4.5 eV, with 1 hole between them for every 15 atoms."]}, "run_times": {"this_property": ["HSE06 single point with band energies (15 atoms, 36 k-points, bands at 4 k-points, spin-polarised): 1.7 min on 16 vCPUs (Intel Xeon)."]}}